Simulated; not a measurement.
{"formula": "Sr5Ca", "space_group": "Pmmn", "property": "magnetic ground state among collinear orders", "method": {"name": "r²SCAN", "program": "dft", "known_error": "On metals with no moment on V to Ni or in an f shell in our tests, it told rightly whether a magnet has a net moment or is an antiferromagnet in 4 of 7, gave moments to 7 of 18 that have no magnetic order, and made weak magnets' moments several times too large. Its competing phases and elements may have used any of our builds. Put on one zero, their energies agreed within 0.13 meV per atom in nine of ten, but about one magnetic run in fifty ended in another state."}, "notes": ["The moments are spins alone, and a site's is that within a sphere whose radius is about 0.4 of its atom's shortest bond.", "A label such as Sr1 counts that element's sites, in the structure's order."], "caution": "Some of these results are doubtful; see the notes after them.", "structure": {"origin_choice": 2, "cell": {"a": 5.962, "b": 12.838, "c": 8.532}, "sites": [["Sr", "2a", 0.25, 0.25, 0.1263], ["Sr", "4e", 0.25, 0.5835, 0.6215], ["Sr", "4e", 0.25, 0.5862, 0.1285], ["Ca", "2a", 0.25, 0.25, 0.6242]], "relaxed_in": "r²SCAN", "starting_structure": "a calculated one from the Alexandria database"}, "values": {"magnetic_order": "ferromagnetic", "kind_of_order_is_decided_in_this_method": false, "net_moment_μB_per_formula_unit": 1.02, "magnetisation_T": 0.037, "site_moments_μB": {"Sr1": 0.07, "Sr2": 0.06, "Sr3": 0.06, "Ca": 0.06}, "spin_polarisation_at_fermi_level_percent": -16, "list_of_orders": [{"order": "parallel spins", "energy_meV_per_magnetic_atom": -3.9}, {"order": "no moments", "energy_meV_per_magnetic_atom": 0}]}, "ground_state": {"method": "r²SCAN", "program": "dft", "energy_above_hull_meV_per_atom": 16}, "notes_on_the_results": {"notes": ["By their coarse meshes of k-points, the list's energies can be several meV off.", "The polarisation is averaged over about 0.1 eV, and is negative since it favours the minority spin.", "The magnetic order is undecided, since the lowest states are too close to rank with confidence. One of them has no moments, and the values are for another. DFT often gives a metal weak moments that the real one lacks, so this one's may not be real.", "No state is clearly lower than this one, of those found from ten collinear starts. The list's distances and energies, per Sr or Ca atom, are from rougher runs with fewer k-points, on the structure relaxed from parallel spins. With the two compared states relaxed and with the full k-points, the best other state lies 4.0 meV per Sr or Ca atom higher. One rougher run, whose opposed spins are slight within the atomic spheres, ended 1.6 meV per Sr or Ca atom above parallel spins, and isn't counted among the other states."]}}